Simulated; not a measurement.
{"formula": "Rb2MnH6", "space_group": "Fm-3m", "property": "magnetic ground state among collinear orders", "method": {"name": "r²SCAN", "program": "dft", "known_error": "On insulators without a U in our tests, it told rightly whether a magnet has a net moment or is an antiferromagnet in 124 of 135, missed measured ordered moments by 0.4 μB on average, and gave an order to 9 of 22 that really have none. Its competing phases and elements may have used any of our builds. Put on one zero, their energies agreed within 0.13 meV per atom in nine of ten, but about one magnetic run in fifty ended in another state."}, "notes": ["The moments are spins alone, and a site's is that within a sphere whose radius is about 0.4 of its atom's shortest bond."], "caution": "Some of these results are doubtful; see the notes after them.", "structure": {"cell": {"a": 8.518}, "sites": [["Rb", "8c", 0.25, 0.25, 0.25], ["Mn", "4a", 0, 0, 0], ["H", "24e", 0.1931, 0, 0]], "relaxed_in": "r²SCAN", "starting_structure": "a calculated one from the Alexandria database"}, "values": {"magnetic_order": "antiferromagnetic", "kind_of_order_is_decided_in_this_method": true, "net_moment_μB_per_formula_unit": 0.0, "site_moments_μB": {"Mn": [2.39, -2.39], "H": [0.03, -0.03]}, "list_of_orders": [{"order": "the ground state's order (spins opposed in 2/3 of the Mn–Mn pairs at 6.02 Å)", "energy_meV_per_magnetic_atom": -0.8}, {"order": "spins opposed in half of the Mn–Mn pairs at 6.02 Å", "energy_meV_per_magnetic_atom": -0.6}, {"order": "parallel spins", "energy_meV_per_magnetic_atom": 0}, {"order": "no moments", "energy_meV_per_magnetic_atom": 3577}]}, "ground_state": {"method": "r²SCAN", "program": "dft", "energy_above_hull_meV_per_atom": 0}, "notes_on_the_results": {"notes": ["By their coarse meshes of k-points, the list's energies can be several meV off.", "The lowest orders that were compared lie within 1 meV per magnetic atom of each other, so in this method the crystal would order only below about 10 K, if at all, unless other pairs of spins couple more strongly.", "Spins are opposed in 2/3 of the Mn–Mn pairs at 6.02 Å and in none at 8.52 Å. The spins form alternating (100) layers, 4.3 Å apart. With its spins parallel, the net moment is 3.00 μB per formula unit, which counts the spin outside the spheres too.", "This is the lowest state found from four collinear starts. The list's distances and energies, per Mn, are from rougher runs with fewer k-points, on the structure relaxed from parallel spins. With the full k-points, and relaxed only where that promised a gain, this state lies 0.8 meV per Mn below parallel spins. Relaxing this order promised next to no gain, so its structure is the one to which the parallel start relaxed. In the list, the state at +3577 is a metal.", "Without a U, the gap in r²SCAN of a compound with moments on an open d shell can be several times too narrow."]}}